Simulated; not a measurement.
{"film": "amorphous In–Ga oxide (In:Ga = 1:5)", "defect": "one H in an oxygen vacancy", "method": "Plane-wave PAW DFT in VASP 6.6.1, with the potentials In_d, Ga_d_GW, Zn, O and H, at 450 eV, in a periodic amorphous cell of about 72 metal atoms, made self-consistent at the one k-point (¼, ¼, ¼). Each run begins with a rough one in PBEsol, which in a charged cell gives a BRMIX warning, as it starts from neutral atoms. Every run is a single point at a structure that r²SCAN relaxed in our DFT code, in a cell that a learned potential had quenched. A defect's structure is a minimum from a search about one site. It needn't be the lowest there, nor its charge the stable one. The cell has one defect for about 100 O, and a uniform background cancels any charge. Its O are matched to the perfect film's by the least movement, which also names any vacant site, and a distance from the defect is from the nearest of that site and its H. r²SCAN and LAK are meta-GGAs, and HSE06 is a screened hybrid. A shift is a core electron's binding energy, as XPS sees it, less its element's mean in the perfect cell. An initial-state shift has no hole, and is that of the depth of r²SCAN's 1s level, for the metals too. A shift with the hole comes from the cost in total energy of taking an electron from one atom's O 1s, In 3d, Ga 2p or Zn 2p shell and out of the cell, while the valence electrons relax, without spin, and the atoms and the other core electrons are held. That cost less the 1s level's depth is set against its mean over eight O, or two atoms of that metal, drawn at random from the perfect cell, and the difference is added to the initial-state shift. A defect's cell is aligned with the perfect one on the levels of the half of the atoms that lie furthest from the defect. The atoms described are any hydroxyl's O, the nearest metal to any H on metal and, where electrons are trapped, the nearby metal or pair of metals whose spheres gain most s electrons in r²SCAN. Beside an H, those must also match the metals that hold the electrons in our DFT code. If that leaves no O or no metal, the most changed one is added, which is that within 4 Å whose 1s level the defect moves most, up or down. In, Ga and Zn count as bonded to O within 2.65, 2.35 and 2.5 Å, and to H within 2.45, 2.2 and 2.25, and H to O within 1.3.", "film's_making": "The film is modelled by 8 cubic, periodic and stoichiometric cells of 180 atoms, with no surface and no hydrogen of their own. A learned potential cooled each from a melt, at 10 K/ps from 1,900 to 700 K, at no pressure. r²SCAN relaxed the cells to zero pressure, though a cube keeps a shear stress of about 1 GPa, and aged them: it put a vacancy (neutral, and +2) or a proton at each O, or a hydride beside each metal atom, relaxed, undid that and relaxed again, and kept any form that was over 0.04 eV lower with no O–O or metal–metal bond. A wider search can still find lower ones. A sputtered or ALD film isn't made so, and its structure may differ.", "known_errors": "An initial-state shift can have the wrong sign beside a defect: in our first 450 or so defects, r²SCAN's hole added 0.4 to 1.0 eV at a hydroxyl, and took 0.3 to 1.0 eV from a metal with trapped electrons, 0.2 ± 0.1 from a hydride's metal and 0.1 ± 0.2 from an O beside a vacancy. Beside a charged defect that was alone, with no free carriers, the shifts would be roughly 0.2 eV higher for each positive charge and lower for each negative one, which can be 100% of them, and that isn't added. The few drawn atoms leave the zero of the shifts with a hole unsure by about 0.04 eV, or 8% of a shift of 0.5 eV. In five defects' cells, a cutoff of 600 eV or four k-points moved r²SCAN's shifts by at most 0.01 eV, or 2% of their mean size. Between gases, such shifts were within about 5% of those of PySCF with all electrons, though each metal had only two or three gases. No larger cell was tried, and no second code has repeated a film.", "lab_check": "Against hydroxyls' measured O 1s shifts in eight crystalline hydroxides and oxyhydroxides, r²SCAN's were 14% (0.16 eV) off on average, mostly too small, which passes our bar of 25%. LAK's and HSE06's were 12% off. In amorphous InGaZnO₄, ZnGa₂O₄ and ZnAl₂O₄, seven separations of O 1s from a metal's line, less the same in that metal's own oxide, were 92% (0.23 eV) off in r²SCAN, which misses that bar, though the sources themselves scatter by 0.1 to 0.3 eV. The shifts of metal–metal bonds in GaSe and InSe had the right sign and were 33% too small, but are too few for a test. No shift at a vacancy or a hydride was checked.", "series": "XPS shifts: single H atoms in oxygen vacancies in amorphous In–Ga oxide (In:Ga = 1:5)", "cell": {"name": "cell 6, site 127", "atoms_with_no_defect": "In12 Ga60 O108", "side_Å": 13.13, "film's_density_g/cm³": 5.5}, "charge": "−1", "hydrogen_is": "H on metal", "metals_about_the_vacant_site_in_the_perfect_film": "InGa2", "atoms_within_4_Å_of_the_defect_or_described_below,_by_their_numbers_in_this_cell,_xyz_in_Å": "the vacant site: -0.33 -1.23 -0.57; H 179: 0.00 0.00 0.00; Ga 63: -0.25 -0.82 -1.95; Ga 13: -0.09 -2.84 -0.68; In 7: -1.45 0.46 0.71; O 143: -0.38 1.06 -2.14; O 73: 1.46 -0.51 1.94; O 144: 2.55 0.06 -0.77; Ga 41: 2.33 -1.21 0.54; O 176: 1.62 -2.93 0.17; O 100: -1.29 -3.62 0.54; O 104: 1.38 -1.30 -2.82; O 103: -0.52 1.66 2.25; O 137: 1.04 2.70 -0.10; O 135: -1.62 -0.95 -3.29; O 158: -1.86 -0.95 2.30; O 165: -3.33 -0.28 -0.25; O 114: 0.26 -3.89 -2.17; Ga 71: 2.61 1.83 -0.09; Ga 25: 0.24 2.75 -1.67; Ga 67: 1.24 1.33 2.79; Ga 42: -1.59 -2.76 2.17; O 148: -2.66 2.24 0.65; O 75: 2.70 2.02 1.76; Ga 68: 1.80 -3.31 -3.11", "about_this_form": ["A wider search in r²SCAN has since found a lower form at this site and charge.", "Its H is bonded as at charge +1, and metals nearby trap the two further electrons. Except in Ga-rich films with no In, such forms nearly always lie over their site's form at +1 in HSE06, even with the Fermi level at the conduction edge."], "atoms": [{"line": "O 1s of atom 143", "is": "the most changed O within 4 Å", "neighbours_(and_how_many_O_each_metal_has)": "Ga at 1.86 Å (4 O), Ga at 1.89 Å (3 O), In at 2.13 Å (6 O)", "from_the_defect_Å": 2.42, "in_the_perfect_film": "Ga at 1.86 Å (5 O), Ga at 1.87 Å (4 O), In at 2.22 Å (6 O)", "moved_from_there_Å": 0.74, "initial-state_shift_in_r²SCAN_eV": -0.63, "of_which_the_change_from_the_perfect_film_eV": -0.34, "shift_with_the_hole_eV": {"r²SCAN": -0.72, "LAK": -0.75, "HSE06": -0.75}}, {"line": "In 3d of atom 7", "is": "the nearest metal to an H on metal", "neighbours": "O at 2.15, 2.16, 2.16 and 2.23 Å; H at 1.68 Å; nearest metal Ga at 2.87 Å", "from_the_defect_Å": 1.68, "in_the_perfect_film": "O at 2.12, 2.14, 2.19, 2.21, 2.22 and 2.25 Å; nearest metal Ga at 2.95 Å", "moved_from_there_Å": 0.36, "initial-state_shift_in_r²SCAN_eV": -0.12, "of_which_the_change_from_the_perfect_film_eV": 0.06, "shift_with_the_hole_eV": {"r²SCAN": -0.38, "LAK": -0.38, "HSE06": -0.41}}, {"line": "Ga 2p of atom 63", "is": "a metal with a share of the trapped electrons", "neighbours": "O at 1.89, 1.92 and 1.92 Å; H at 2.13 Å; nearest metal Ga at 2.39 Å", "from_the_defect_Å": 1.44, "in_the_perfect_film": "O at 1.86, 1.86, 1.90, 1.91 and 2.14 Å; nearest metal Ga at 2.92 Å", "moved_from_there_Å": 0.55, "s_electrons_gained_in_r²SCAN": 0.12, "initial-state_shift_in_r²SCAN_eV": -0.11, "of_which_the_change_from_the_perfect_film_eV": -0.05, "shift_with_the_hole_eV": {"r²SCAN": -0.6, "LAK": -0.64, "HSE06": -0.66}}, {"line": "Ga 2p of atom 13", "is": "a metal with a share of the trapped electrons", "neighbours": "O at 1.85, 1.89 and 1.91 Å; nearest metal Ga at 2.39 Å", "from_the_defect_Å": 1.63, "in_the_perfect_film": "O at 1.82, 1.83, 1.84 and 1.84 Å; nearest metal Ga at 3.05 Å", "moved_from_there_Å": 0.29, "s_electrons_gained_in_r²SCAN": 0.12, "initial-state_shift_in_r²SCAN_eV": -0.23, "of_which_the_change_from_the_perfect_film_eV": -0.12, "shift_with_the_hole_eV": {"r²SCAN": -0.67, "LAK": -0.71, "HSE06": -0.72}}], "other_atoms_within_4_Å": {"columns": "the atom (and its neighbours), its distance from the defect in Å, its initial-state shift in r²SCAN, and the change in that from the perfect film, in eV", "rows": ["O 73 (InGa2) 2.48 -0.67 -0.21", "O 144 (Ga3) 2.67 0.11 -0.16", "Ga 41 (4 O) 2.68 -0.37 -0.15", "O 176 (Ga3) 2.69 -0.12 -0.16", "O 100 (Ga3) 2.80 0.57 -0.10", "O 104 (Ga4) 2.84 -0.15 -0.18", "O 103 (InGa2) 2.85 -0.79 -0.34", "O 137 (Ga2) 2.90 -1.62 -0.12", "O 135 (InGa2) 3.02 -0.22 -0.20", "O 158 (InGa2) 3.10 0.41 0.05", "O 165 (InGa2) 3.16 0.09 0.12", "O 114 (Ga3) 3.16 -0.32 -0.29", "Ga 71 (4 O) 3.18 -0.86 -0.14", "Ga 25 (4 O) 3.23 -0.76 -0.07", "Ga 67 (5 O) 3.33 -0.83 -0.35", "Ga 42 (4 O) 3.38 0.11 -0.03", "O 148 (InGa2) 3.54 0.04 0.32", "O 75 (Ga3) 3.81 -0.75 -0.08", "Ga 68 (5 O) 3.92 -0.18 -0.15"]}, "initial-state_shifts_in_r²SCAN_of_the_cell's_107_O": {"mean_change_from_the_perfect_film_of_the_14_within_4_Å_eV": -0.12, "greatest_eV": {"here": 0.83, "at_the_same_sites_in_the_perfect_film": 0.89}, "number_over_+0.8_eV": {"here": 1, "at_the_same_sites_in_the_perfect_film": 1}}, "rough_addition_to_the_shifts_beside_the_defect_if_it_were_alone,_with_no_background_or_free_carriers,_as_a_point_charge_in_the_film's_calculated_static_permittivity_eV": -0.22, "mean_seconds_for_one_hole_on_16_vCPUs,_with_the_last_two_starting_from_r²SCAN's_orbitals": {"the start in PBEsol": 275, "r²SCAN": 386, "LAK": 481, "HSE06": 2809}, "run_times": ["r²SCAN ground state, with core levels and field gradients, in VASP, 2 runs (180 atoms): 658 to 748 s each on 16 vCPUs (AMD EPYC, Intel Xeon).", "single points with a core hole in r²SCAN, then LAK, then HSE06, in VASP, 4 runs (180 atoms): 3,668 to 4,257 s each on 16 vCPUs (AMD EPYC, Intel Xeon).", "LAK ground state, with core levels and field gradients, in VASP (180 atoms): 712 s on 16 vCPUs (Intel Xeon).", "HSE06 ground state, with core levels and field gradients, in VASP (180 atoms): 2,329 s on 16 vCPUs (Intel Xeon)."]}